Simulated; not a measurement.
{"formula": "Cs2Au2ZrTe4", "space_group": "C222", "property": "electric field gradients and quadrupole couplings", "method": {"name": "r²SCAN+rVV10", "program": "dft", "known_error": "These runs use's own PAW data, which differ from the ground state's."}, "notes": ["The gradients are for atoms at rest. Vzz is the tensor's principal value of largest size. A coupling is the size of eQVzz/h, for the isotope's tabulated quadrupole moment Q (Stone, IAEA, INDC(NDS)-0833, 2021). A site's number counts its element's sites in the structure's order.", "Spin–orbit coupling is left out, which can move the gradients at and beside Au and Te. In our tests it moved some heavy elements' by next to nothing, and Bi's in Bi₂Se₃ by over half.", "The remaining notes are on the crystal's structure and ground state.", "The gap in r²SCAN+rVV10 is typically 20 to 30% too narrow, by our tests."], "caution": "Some of these results are doubtful; see the notes after them.", "values": {"sites": {"Cs": {"Vzz_1e21_V_per_m2": -3.72, "asymmetry": 0.09, "isotope": "133Cs", "quadrupole_coupling_size_MHz": 0.309, "highest_NQR_line_MHz": 0.066}, "Au1": {"Vzz_1e21_V_per_m2": -8.73, "asymmetry": 0.47, "Vzz_axis": "along a", "isotope": "197Au", "quadrupole_coupling_size_MHz": 116, "highest_NQR_line_MHz": 59.8}, "Au2": {"Vzz_1e21_V_per_m2": -8.67, "asymmetry": 0.47, "Vzz_axis": "along c", "isotope": "197Au", "quadrupole_coupling_size_MHz": 115, "highest_NQR_line_MHz": 59.4}, "Zr": {"Vzz_1e21_V_per_m2": 1.16, "asymmetry": 0.09, "isotope": "91Zr", "quadrupole_coupling_size_MHz": 4.93, "highest_NQR_line_MHz": 1.48}, "Te": {"Vzz_1e21_V_per_m2": 24.1, "asymmetry": 0.83}}}, "structure": {"cell": {"a": 6.422, "b": 15.249, "c": 6.422}, "sites": [["Cs", "4k", 0.25, 0.25, 0.2559], ["Au", "2a", 0, 0, 0], ["Au", "2c", 0.5, 0, 0.5], ["Zr", "2b", 0, 0.5, 0], ["Te", "8l", 0.2488, 0.3949, 0.752]], "relaxed_in": "r²SCAN+rVV10", "starting_structure": "a guess, made by putting other elements into another crystal's structure, and relaxing or resizing it with learned potentials"}, "ground_state": {"method": "r²SCAN+rVV10", "program": "dft", "energy_above_hull_meV_per_atom": 0, "magnetic_order": "none"}, "notes_on_the_results": {"notes": ["By Löwdin's projections in the DFT code, Au1's d orbitals hold 9.74 electrons, and dxy + dx²−y² − (dxz + dyz)/2 − dz² is +0.03, with z along the axis of Vzz; Au2's d orbitals hold 9.75 electrons, and dxy + dx²−y² − (dxz + dyz)/2 − dz² is +0.03, with z along the axis of Vzz. These counts move charge from anions to cations, so they compare only between sites with like neighbours, and to about 0.03 electron. A positive imbalance makes Vzz more positive, but uneven p orbitals, which aren't counted, often outweigh it.", "The gradient at Au1 and Au2 is less sure than the known error says. Those of linear gold(I) were 11 to 38% too small, and those of square-planar gold(III) up to 1.9 mm/s off, most of all where the measured one is near zero.", "Where the asymmetry is near 1, Vzz's sign and axis say little."]}, "run_times": {"this_property": ["r²SCAN+rVV10 single point with electric field gradients (9 atoms, 120 k-points): 18 s on 4 vCPUs (Intel Xeon).", "r²SCAN+rVV10 single point (9 atoms, 120 k-points): 23 s on 4 vCPUs (AMD EPYC).", "Together these used 2.7 vCPU-minutes."]}}